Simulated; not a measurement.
{"series": "The ions of MoHX, in the gas", "what_changes": "the ligand X", "about": "These values are gathered from the members' own records, and the series may have further members that aren't given here. A pair of members is compared in the methods that have both. The methods disagree on it if two put it in opposite orders, each by more than any stated margin, and it's otherwise too close to tell if one is within that margin. Signs are counted likewise. A percentage is null where the mean size is within the margin. Agreement between methods doesn't show that they're right.", "quantities": [{"quantity": "the vertical ionisation energy, in eV", "methods_and_checks": ["Single points in PySCF, in a triple-zeta basis with diffuse functions (quadruple zeta for CCSD(T)), on ωB97X-D3(BJ) structures, with a shared spin–orbit shift and, unless the value is vertical, zero-point energy. A member may never have been made. The check that follows covers only the members that are marked as within it. On 24 measured vertical ionisation energies of transition metals' compounds (d⁰ and d¹⁰ halides and oxides, metallocenes and two carbonyls), ωB97M-V is off by a mean of 0.22 eV (2.3%), which passes the limit of 5% that was set beforehand, as do its trends."], "members": [{"member": "MoCpH (X = Cp)", "note": "The quintet of MoCpH lies too close to its triplet to be sure of its spin.", "ωB97M-V": 6.61, "PBE0-D3(BJ)": 6.5, "r²SCAN-D4": 6.51, "B2GP-PLYP-D3(BJ)": 6.61, "CCSD(T)": 6.64}, {"member": "Mo(iPrCp)H (X = iPrCp, isopropylcyclopentadienyl)", "note": "The quintet of Mo(iPrCp)H lies too close to its triplet to be sure of its spin.", "ωB97M-V": 6.41, "PBE0-D3(BJ)": 6.28, "r²SCAN-D4": 6.29, "B2GP-PLYP-D3(BJ)": 6.4}, {"member": "MoH2 (X = H)", "ωB97M-V": 8.18, "PBE0-D3(BJ)": 8.33, "r²SCAN-D4": 8.42, "B2GP-PLYP-D3(BJ)": 8.24, "CCSD(T)": 8.27}, {"member": "MoHF (X = F)", "ωB97M-V": 8.53, "PBE0-D3(BJ)": 8.67, "r²SCAN-D4": 8.78, "B2GP-PLYP-D3(BJ)": 8.6, "CCSD(T)": 8.66}, {"member": "MoHCl (X = Cl)", "ωB97M-V": 8.57, "PBE0-D3(BJ)": 8.66, "r²SCAN-D4": 8.73, "B2GP-PLYP-D3(BJ)": 8.61, "CCSD(T)": 8.67}], "agreement": {"margin": 0.05, "all methods": {"on_each_member's_sign": {"agree": 5, "disagree": 0}, "on_each_pair's_order": {"agree": 9, "disagree": 0, "too_close_to_tell": 1}}, "PBE0-D3(BJ) against ωB97M-V": {"on_each_member's_sign": {"agree": 5, "disagree": 0}, "on_each_pair's_order": {"agree": 9, "disagree": 0, "too_close_to_tell": 1}, "mean_difference": 0.028, "mean_absolute_difference_as_percent_of_the_mean_size": 1.6, "mean_absolute_difference_in_changes_between_members_as_percent_of_their_mean_size": 13.0}, "r²SCAN-D4 against ωB97M-V": {"on_each_member's_sign": {"agree": 5, "disagree": 0}, "on_each_pair's_order": {"agree": 9, "disagree": 0, "too_close_to_tell": 1}, "mean_difference": 0.086, "mean_absolute_difference_as_percent_of_the_mean_size": 2.3, "mean_absolute_difference_in_changes_between_members_as_percent_of_their_mean_size": 17.3}, "B2GP-PLYP-D3(BJ) against ωB97M-V": {"on_each_member's_sign": {"agree": 5, "disagree": 0}, "on_each_pair's_order": {"agree": 9, "disagree": 0, "too_close_to_tell": 1}, "mean_difference": 0.032, "mean_absolute_difference_as_percent_of_the_mean_size": 0.5, "mean_absolute_difference_in_changes_between_members_as_percent_of_their_mean_size": 3.5}, "CCSD(T) against ωB97M-V": {"on_each_member's_sign": {"agree": 4, "disagree": 0}, "on_each_pair's_order": {"agree": 5, "disagree": 0, "too_close_to_tell": 1}, "mean_difference": 0.0875, "mean_absolute_difference_as_percent_of_the_mean_size": 1.1, "mean_absolute_difference_in_changes_between_members_as_percent_of_their_mean_size": 5.0}}}, {"quantity": "the adiabatic ionisation energy, in eV", "methods_and_checks": ["Single points in PySCF, in a triple-zeta basis with diffuse functions (quadruple zeta for CCSD(T)), on ωB97X-D3(BJ) structures, with a shared spin–orbit shift and, unless the value is vertical, zero-point energy. A member may never have been made. Each ion has the lowest form that any start reached. Other isomers weren't searched for, and may lie lower. The check that follows covers only the members that are marked as within it. On 23 measured adiabatic ionisation energies of transition metals' compounds (small oxides, carbonyls, Cp compounds and three monofluorides), ωB97M-V is off by a mean of 0.22 eV (2.9%), which passes the limit of 5% that was set beforehand, as do its trends."], "members": [{"member": "MoCpH (X = Cp)", "note": "The quintet of MoCpH lies too close to its triplet to be sure of its spin.", "ωB97M-V": 6.33, "PBE0-D3(BJ)": 6.26, "r²SCAN-D4": 6.26, "B2GP-PLYP-D3(BJ)": 6.35, "CCSD(T)": 6.41}, {"member": "Mo(iPrCp)H (X = iPrCp, isopropylcyclopentadienyl)", "note": "The quintet of Mo(iPrCp)H lies too close to its triplet to be sure of its spin. The doublet of Mo(iPrCp)H⁺ lies too close to its quartet to be sure of its spin.", "ωB97M-V": 6.06, "PBE0-D3(BJ)": 6.0, "r²SCAN-D4": 6.0, "B2GP-PLYP-D3(BJ)": 6.11}, {"member": "MoH2 (X = H)", "note": "MoH2⁺ has 1 new H–H contact at a bonding distance (0.77 Å). So this value isn't comparable with an intact ion's.", "ωB97M-V": 7.0, "PBE0-D3(BJ)": 7.12, "r²SCAN-D4": 7.32, "B2GP-PLYP-D3(BJ)": 6.96, "CCSD(T)": 7.01}, {"member": "MoHF (X = F)", "ωB97M-V": 8.45, "PBE0-D3(BJ)": 8.57, "r²SCAN-D4": 8.7, "B2GP-PLYP-D3(BJ)": 8.52, "CCSD(T)": 8.59}, {"member": "MoHCl (X = Cl)", "note": "MoHCl⁺ has 1 stretched or broken Mo–H bond (3.12 Å) and 1 new Cl–H contact at a bonding distance (1.29 Å). So this value isn't comparable with an intact ion's.", "ωB97M-V": 8.05, "PBE0-D3(BJ)": 8.11, "r²SCAN-D4": 8.33, "B2GP-PLYP-D3(BJ)": 8.09, "CCSD(T)": 8.09}], "agreement": {"margin": 0.05, "all methods": {"on_each_member's_sign": {"agree": 5, "disagree": 0}, "on_each_pair's_order": {"agree": 10, "disagree": 0}}, "PBE0-D3(BJ) against ωB97M-V": {"on_each_member's_sign": {"agree": 5, "disagree": 0}, "on_each_pair's_order": {"agree": 10, "disagree": 0}, "mean_difference": 0.034, "mean_absolute_difference_as_percent_of_the_mean_size": 1.2, "mean_absolute_difference_in_changes_between_members_as_percent_of_their_mean_size": 8.6}, "r²SCAN-D4 against ωB97M-V": {"on_each_member's_sign": {"agree": 5, "disagree": 0}, "on_each_pair's_order": {"agree": 10, "disagree": 0}, "mean_difference": 0.144, "mean_absolute_difference_as_percent_of_the_mean_size": 2.7, "mean_absolute_difference_in_changes_between_members_as_percent_of_their_mean_size": 17.2}, "B2GP-PLYP-D3(BJ) against ωB97M-V": {"on_each_member's_sign": {"agree": 5, "disagree": 0}, "on_each_pair's_order": {"agree": 10, "disagree": 0}, "mean_difference": 0.028, "mean_absolute_difference_as_percent_of_the_mean_size": 0.6, "mean_absolute_difference_in_changes_between_members_as_percent_of_their_mean_size": 3.8}, "CCSD(T) against ωB97M-V": {"on_each_member's_sign": {"agree": 4, "disagree": 0}, "on_each_pair's_order": {"agree": 6, "disagree": 0}, "mean_difference": 0.0675, "mean_absolute_difference_as_percent_of_the_mean_size": 0.9, "mean_absolute_difference_in_changes_between_members_as_percent_of_their_mean_size": 5.8}}}, {"quantity": "the adiabatic electron affinity, in eV", "methods_and_checks": ["Single points in PySCF, in a triple-zeta basis with diffuse functions (quadruple zeta for CCSD(T)), on ωB97X-D3(BJ) structures, with a shared spin–orbit shift and, unless the value is vertical, zero-point energy. A member may never have been made. Each ion has the lowest form that any start reached. Other isomers weren't searched for, and may lie lower. The check that follows covers only the members that are marked as within it. On 36 measured adiabatic electron affinities of transition metals' compounds (mostly oxides and carbonyls, with only two halides), ωB97M-V is off by a mean of 0.20 eV (9.8%), which passes the limit of 12% that was set beforehand, as do its trends."], "members": [{"member": "MoCpH (X = Cp)", "note": "The quintet of MoCpH lies too close to its triplet to be sure of its spin.", "ωB97M-V": 0.84, "PBE0-D3(BJ)": 0.87, "r²SCAN-D4": 1.01, "B2GP-PLYP-D3(BJ)": 0.73, "CCSD(T)": 0.89}, {"member": "Mo(iPrCp)H (X = iPrCp, isopropylcyclopentadienyl)", "note": "The methods disagree on the spin of Mo(iPrCp)H⁻: the doublet is lower in B2GP-PLYP-D3(BJ), by up to 0.04 eV. The relaxed Mo(iPrCp)H⁻ is taken as the sextet in every method. The quintet of Mo(iPrCp)H lies too close to its triplet to be sure of its spin.", "ωB97M-V": 0.83, "PBE0-D3(BJ)": 0.84, "r²SCAN-D4": 0.97, "B2GP-PLYP-D3(BJ)": 0.68}, {"member": "MoH2 (X = H)", "ωB97M-V": 1.02, "PBE0-D3(BJ)": 0.99, "r²SCAN-D4": 0.97, "B2GP-PLYP-D3(BJ)": 0.93, "CCSD(T)": 1.07}, {"member": "MoHF (X = F)", "ωB97M-V": 1.21, "PBE0-D3(BJ)": 1.26, "r²SCAN-D4": 1.23, "B2GP-PLYP-D3(BJ)": 1.22, "CCSD(T)": 1.34}, {"member": "MoHCl (X = Cl)", "ωB97M-V": 1.75, "PBE0-D3(BJ)": 1.77, "r²SCAN-D4": 1.75, "B2GP-PLYP-D3(BJ)": 1.74, "CCSD(T)": 1.86}], "agreement": {"margin": 0.05, "all methods": {"on_each_member's_sign": {"agree": 5, "disagree": 0}, "on_each_pair's_order": {"agree": 7, "disagree": 0, "too_close_to_tell": 3}}, "PBE0-D3(BJ) against ωB97M-V": {"on_each_member's_sign": {"agree": 5, "disagree": 0}, "on_each_pair's_order": {"agree": 9, "disagree": 0, "too_close_to_tell": 1}, "mean_difference": 0.016, "mean_absolute_difference_as_percent_of_the_mean_size": 2.5, "mean_absolute_difference_in_changes_between_members_as_percent_of_their_mean_size": 8.1}, "r²SCAN-D4 against ωB97M-V": {"on_each_member's_sign": {"agree": 5, "disagree": 0}, "on_each_pair's_order": {"agree": 7, "disagree": 0, "too_close_to_tell": 3}, "mean_difference": 0.056, "mean_absolute_difference_as_percent_of_the_mean_size": 6.7, "mean_absolute_difference_in_changes_between_members_as_percent_of_their_mean_size": 26.2}, "B2GP-PLYP-D3(BJ) against ωB97M-V": {"on_each_member's_sign": {"agree": 5, "disagree": 0}, "on_each_pair's_order": {"agree": 9, "disagree": 0, "too_close_to_tell": 1}, "mean_difference": -0.07, "mean_absolute_difference_as_percent_of_the_mean_size": 6.5, "mean_absolute_difference_in_changes_between_members_as_percent_of_their_mean_size": 19.0}, "CCSD(T) against ωB97M-V": {"on_each_member's_sign": {"agree": 4, "disagree": 0}, "on_each_pair's_order": {"agree": 6, "disagree": 0}, "mean_difference": 0.085, "mean_absolute_difference_as_percent_of_the_mean_size": 7.1, "mean_absolute_difference_in_changes_between_members_as_percent_of_their_mean_size": 10.3}}}, {"quantity": "the peak of the total cross section for ionisation by electrons, in Å²", "methods_and_checks": ["The binary-encounter-Bethe (BEB) model, on PySCF's Hartree–Fock orbitals with its threshold moved to DFT's ionisation energy, or on G₀W₀'s levels from ωB97X-D3(BJ). Both have core potentials beyond Ne. On 1 measured peak cross section of a transition metal's compound, BEB on Hartree–Fock's levels is off by 0.30 Å² (2.0%), but that is too few to judge."], "members": [{"member": "MoCpH (X = Cp)", "note": "The quintet of MoCpH lies too close to its triplet to be sure of its spin.", "BEB on Hartree–Fock's levels": 16.8, "BEB on G₀W₀'s levels": 19.6}, {"member": "Mo(iPrCp)H (X = iPrCp, isopropylcyclopentadienyl)", "note": "The quintet of Mo(iPrCp)H lies too close to its triplet to be sure of its spin.", "BEB on Hartree–Fock's levels": 24.2, "BEB on G₀W₀'s levels": 28.3}, {"member": "MoH2 (X = H)", "BEB on Hartree–Fock's levels": 6.77, "BEB on G₀W₀'s levels": 7.75}, {"member": "MoHF (X = F)", "BEB on Hartree–Fock's levels": 6.39, "BEB on G₀W₀'s levels": 7.59}, {"member": "MoHCl (X = Cl)", "BEB on Hartree–Fock's levels": 9.05, "BEB on G₀W₀'s levels": 10.4}], "agreement": {"BEB on G₀W₀'s levels against BEB on Hartree–Fock's levels": {"on_each_member's_sign": {"agree": 5, "disagree": 0}, "on_each_pair's_order": {"agree": 10, "disagree": 0}, "mean_difference": 2.09, "mean_absolute_difference_as_percent_of_the_mean_size": 16.5, "mean_absolute_difference_in_changes_between_members_as_percent_of_their_mean_size": 17.2}}}, {"quantity": "the mean static electronic polarisability, in Å³", "methods_and_checks": ["ωB97M-V without its VV10 term, in PySCF, with all electrons in x2c-TZVPPall and diffuse functions. The polarisability is the electronic part alone, from the dipole in small static fields. The check that follows covers only the members that are marked as within it. On 16 measured polarisabilities (of hydrides, halides, three metallocenes and OsO4), ωB97M-V is off by a mean of 0.31 Å³ (3.6%), which passes the limit of 6% that was set beforehand, as do its trends."], "members": [{"member": "MoCpH (X = Cp)", "note": "The quintet of MoCpH lies too close to its triplet to be sure of its spin.", "ωB97M-V": 14.2}, {"member": "Mo(iPrCp)H (X = iPrCp, isopropylcyclopentadienyl)", "note": "The quintet of Mo(iPrCp)H lies too close to its triplet to be sure of its spin.", "ωB97M-V": 19.8}, {"member": "MoH2 (X = H)", "ωB97M-V": 8.4}, {"member": "MoHF (X = F)", "ωB97M-V": 7.44}, {"member": "MoHCl (X = Cl)", "ωB97M-V": 9.4}]}]}